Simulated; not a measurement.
{"material": "amorphous Zr₉₀Hf₁₀ oxide", "family": "amorphous high-κ oxides", "design": {"base": "Zr", "second": "Hf", "second_percent": 10, "third": null, "third_percent": 0, "fourth": null, "fourth_percent": 0, "nitrogen": 0}, "nominal_atomic_percent": {"Hf": 3.33, "O": 66.67, "Zr": 30.0}, "method": "One cell of this glass, which learned potentials quenched from the melt and DFT then relaxed. One cell's values scatter about the glass's. Springs kept the hot anions from pairing. So fast a quench leaves more disorder than a real glass has, and the composition may really crystallise or unmix. VASP then calculated the cells in r²SCAN+rVV10 at one k-point, without spin. A cell counts as relaxed if no force is over 0.15 eV/Å. A learned potential proposes how the ions follow a strain or a field, and directions in which it slides are pinned. That can leave one cell's modulus a fifth too high. The moduli are Voigt's averages, an upper bound. Neighbours are counted within 1.32 times the cation's usual distance to its three nearest anions, and their means are over the cations. The mean bond length averages each kind of bond's median. The formation energy is from the elements' crystals and molecules, whose runs had their own cutoff and k-meshes, with no correction. The electrons' responses are plain r²SCAN's. The spectrum is of independent electrons on a finer mesh, with the empty bands raised by HSE06's shift. Tauc's line is fitted where α is 30,000 to 200,000 per cm, and no gap is given where it ends well below the cells' lowest transitions. The index is at 633 nm, from ε∞ in a finite field, with that spectrum's dispersion.", "check_against_measurements": {"summary": "Against measurements on dense films and bulk glasses of oxides and oxynitrides, this method's mean error, and its root-mean-square error in a change, were: density 1% low and 5% (45 cases); Young's modulus 18% low and 21% (29 cases); index 1% high and 3% (34 cases); dielectric constant κ 3% low and 37% (76 cases); Tauc gap 13% low and 23% (31 cases, and 1 with no value). Over amorphous materials of all sorts, they were 1% high and 2% for 50 bond lengths, and 1% high and 13% for 53 coordination numbers. No formation energy or thermal conductivity was compared.", "properties": {"density": {"bar": "met", "least_change_taken_as_resolved": "12%"}, "Young's modulus": {"bar": "missed, with an error in a change of 21% (23% among films), against a bar of 11% and 64% for predicting no change", "least_change_taken_as_resolved": "26%"}, "refractive index": {"bar": "missed, with an error in a change of 4.1% among films, against a bar of 3.5% and 19% for predicting no change", "least_change_taken_as_resolved": "7%"}, "dielectric constant κ": {"bar": "missed, with an error in a change of 37% (45% among films), against a bar of 15% and 90% for predicting no change", "least_change_taken_as_resolved": "57%"}, "Tauc gap": {"bar": "missed, with an error in a change of 23%, against a bar of 9% and 39% for predicting no change", "least_change_taken_as_resolved": "26%"}, "mean bond length": {"bar": "missed, with an error in a change of 2.7% among films, against a bar of 2% and 22% for predicting no change", "least_change_taken_as_resolved": "4%"}, "mean coordination number": {"bar": "missed, with an error in a change of 13% (15% among films), against a bar of 10% and 69% for predicting no change", "least_change_taken_as_resolved": "17%"}}}, "known_limit": "In the comparison with measurements, five of nine films with much La or Zr had a calculated κ of 1.6 to 1.8 times the measured one, though two of LaLuO₃ had a third too little. So a rise in κ that comes from adding either may not be real.", "atoms_in_the_cell": {"Hf": 3, "O": 66, "Zr": 30}, "density_g_per_cm3": 6.156, "youngs_modulus_gpa": 167.157, "mean_coordination": 6.818, "mean_bond_length_angstrom": 2.155, "formation_energy_ev_per_atom": -3.687, "static_dielectric_constant": 23.284, "refractive_index": 2.237, "tauc_gap_ev": 5.124, "bulk_modulus_gpa": 145.292, "shear_modulus_gpa": 63.886, "electronic_dielectric_constant": 4.83, "hse06_gap_between_levels_at_gamma_ev": 5.072, "failures": [], "structure_from_the_learned_potential": {"cubic_cell_side_angstrom": 10.531, "positions_angstrom": {"Hf": [[2.7, 0.35, 1.397], [3.802, 3.557, 1.247], [0.4, 8.128, 7.224]], "O": [[7.517, 9.587, 8.367], [1.925, 9.401, 0.303], [6.035, 10.067, 2.952], [6.247, 2.614, 9.242], [8.5, 6.197, 2.504], [6.739, 0.465, 10.44], [4.985, 2.912, 5.042], [8.181, 1.597, 7.395], [6.194, 4.66, 6.885], [6.371, 7.529, 7.334], [0.065, 1.594, 8.298], [4.753, 9.037, 5.668], [3.241, 4.015, 9.719], [0.821, 6.076, 7.12], [3.59, 7.766, 1.777], [8.781, 6.169, 5.026], [3.561, 5.317, 6.256], [10.006, 9.279, 8.639], [2.598, 7.955, 6.605], [3.501, 10.06, 3.15], [2.896, 6.795, 4.048], [7.969, 4.288, 0.959], [8.154, 3.509, 5.557], [8.192, 8.453, 0.391], [9.556, 9.685, 3.142], [6.155, 7.593, 2.414], [2.906, 1.141, 8.063], [4.133, 9.281, 8.52], [5.45, 2.326, 2.061], [5.544, 4.404, 0.394], [5.756, 7.754, 10.247], [1.7, 3.608, 7.495], [4.561, 3.014, 7.606], [7.798, 8.969, 5.024], [9.234, 4.188, 7.813], [9.636, 6.564, 9.952], [8.948, 2.233, 10.367], [9.374, 0.939, 5.133], [1.495, 7.708, 8.965], [0.093, 4.056, 5.103], [5.56, 0.602, 7.365], [0.411, 7.723, 1.895], [4.017, 6.311, 8.678], [6.505, 0.94, 5.11], [1.152, 10.022, 6.589], [1.183, 1.848, 5.358], [2.036, 4.31, 1.976], [3.524, 0.888, 5.397], [4.449, 9.922, 0.469], [2.36, 6.358, 0.192], [7.998, 1.386, 2.242], [9.834, 10.317, 0.304], [10.02, 3.156, 2.654], [1.218, 1.719, 0.587], [8.98, 7.242, 7.442], [0.634, 4.217, 9.817], [7.305, 5.548, 9.03], [0.991, 0.798, 2.897], [2.663, 3.991, 4.574], [5.38, 6.715, 4.878], [3.15, 2.102, 2.692], [0.22, 8.262, 5.09], [3.623, 1.721, 0.037], [4.467, 5.147, 2.491], [0.446, 5.927, 3.59], [6.755, 4.585, 3.54]], "Zr": [[9.958, 2.597, 6.538], [3.086, 2.718, 6.283], [1.322, 2.908, 3.452], [4.431, 7.098, 6.737], [4.756, 4.863, 4.462], [1.572, 5.663, 5.331], [2.01, 6.389, 2.188], [6.565, 5.643, 1.868], [7.885, 0.118, 3.881], [1.897, 5.537, 8.874], [6.95, 2.5, 0.685], [9.573, 7.593, 3.536], [9.181, 4.61, 9.841], [8.93, 0.511, 9.013], [6.623, 9.455, 6.563], [4.791, 1.124, 3.736], [4.536, 8.191, 3.528], [3.178, 9.998, 6.83], [8.901, 4.531, 3.803], [3.567, 8.048, 10.186], [9.916, 1.299, 1.521], [5.254, 4.501, 8.852], [6.443, 2.449, 6.647], [1.767, 2.383, 9.273], [7.754, 7.608, 9.094], [4.931, 0.689, 9.298], [0.088, 8.416, 10.5], [0.458, 10.416, 4.696], [8.06, 5.508, 6.785], [6.42, 9.181, 0.995]]}}, "structure_relaxed_by_dft": {"cubic_cell_side_angstrom": 10.53, "positions_angstrom": {"Hf": [[2.712, 0.349, 1.391], [3.8, 3.563, 1.252], [0.4, 8.13, 7.218]], "O": [[7.509, 9.582, 8.362], [1.937, 9.405, 0.291], [6.046, 10.073, 2.952], [6.27, 2.625, 9.228], [8.482, 6.209, 2.505], [6.745, 0.469, 10.415], [4.988, 2.893, 5.066], [8.185, 1.586, 7.396], [6.175, 4.665, 6.872], [6.379, 7.524, 7.328], [0.065, 1.596, 8.302], [4.761, 9.032, 5.666], [3.233, 4.03, 9.735], [0.826, 6.078, 7.108], [3.581, 7.766, 1.764], [8.787, 6.166, 5.022], [3.56, 5.309, 6.267], [9.987, 9.265, 8.634], [2.601, 7.961, 6.592], [3.509, 10.054, 3.137], [2.888, 6.797, 4.044], [7.973, 4.287, 0.982], [8.157, 3.512, 5.557], [8.19, 8.474, 0.394], [9.568, 9.722, 3.131], [6.143, 7.599, 2.416], [2.898, 1.137, 8.065], [4.143, 9.274, 8.518], [5.458, 2.322, 2.07], [5.544, 4.395, 0.4], [5.759, 7.736, 10.258], [1.695, 3.609, 7.486], [4.553, 3.0, 7.634], [7.802, 8.95, 4.995], [9.237, 4.2, 7.806], [9.627, 6.562, 9.948], [8.95, 2.235, 10.377], [9.385, 0.937, 5.14], [1.492, 7.714, 8.948], [0.101, 4.059, 5.091], [5.546, 0.602, 7.349], [0.399, 7.753, 1.903], [4.007, 6.317, 8.684], [6.518, 0.935, 5.12], [1.151, 10.029, 6.606], [1.184, 1.854, 5.364], [2.033, 4.315, 1.988], [3.505, 0.871, 5.382], [4.457, 9.935, 0.457], [2.307, 6.372, 0.189], [7.992, 1.372, 2.229], [9.853, 10.315, 0.295], [10.019, 3.134, 2.663], [1.223, 1.717, 0.595], [8.984, 7.237, 7.436], [0.628, 4.213, 9.81], [7.3, 5.539, 9.032], [1.019, 0.797, 2.892], [2.68, 3.978, 4.579], [5.373, 6.711, 4.884], [3.16, 2.102, 2.683], [0.212, 8.275, 5.093], [3.623, 1.734, 0.034], [4.468, 5.146, 2.503], [0.428, 5.935, 3.581], [6.751, 4.586, 3.551]], "Zr": [[9.963, 2.599, 6.536], [3.084, 2.704, 6.288], [1.333, 2.904, 3.448], [4.434, 7.098, 6.745], [4.768, 4.849, 4.48], [1.575, 5.646, 5.324], [1.988, 6.402, 2.183], [6.557, 5.651, 1.868], [7.894, 0.124, 3.881], [1.884, 5.541, 8.866], [6.96, 2.492, 0.69], [9.552, 7.603, 3.547], [9.173, 4.6, 9.843], [8.924, 0.509, 9.02], [6.632, 9.455, 6.552], [4.801, 1.122, 3.739], [4.519, 8.175, 3.529], [3.179, 9.994, 6.833], [8.895, 4.528, 3.792], [3.57, 8.04, 10.177], [9.925, 1.276, 1.539], [5.251, 4.497, 8.86], [6.451, 2.451, 6.662], [1.757, 2.382, 9.278], [7.763, 7.608, 9.1], [4.929, 0.709, 9.286], [0.099, 8.418, 10.499], [0.48, 10.418, 4.701], [8.051, 5.517, 6.776], [6.409, 9.187, 1.0]]}}, "run_times": ["melt and quench on the learned potential PET-MAD-S 1.6 (with VASP's single points, to correct its pressure), 6 runs (99 to 102 atoms): 4,714 to 11,367 s each on 4 vCPUs (AMD EPYC).", "r²SCAN+rVV10 relaxation in VASP, 6 runs (99 to 102 atoms): 262 to 916 s each on 16 vCPUs (AMD EPYC, Intel Xeon).", "r²SCAN response to a field in VASP, 4 runs (99 to 102 atoms): 1,298 to 2,363 s each on 16 vCPUs (AMD EPYC, Intel Xeon).", "r²SCAN+rVV10 force constants in VASP, 4 runs (99 to 102 atoms): 503 to 746 s each on 16 vCPUs (AMD EPYC).", "r²SCAN+rVV10 elastic constants in VASP, 6 runs (99 to 102 atoms): 731 to 1,259 s each on 16 vCPUs (AMD EPYC, Intel Xeon).", "HSE06 levels in VASP, 4 runs (99 to 102 atoms): 196 to 412 s each on 16 vCPUs (AMD EPYC, Intel Xeon).", "r²SCAN optical spectrum in VASP, 4 runs (99 to 102 atoms): 774 to 1,554 s each on 16 vCPUs (AMD EPYC, Intel Xeon)."]}